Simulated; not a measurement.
{"formula": "Mg5Zr3", "space_group": "Cmmm", "property": "plasma frequency and Fermi velocity", "method": {"name": "r²SCAN", "program": "The DFT code and BoltzTraP2 26.3.1", "known_error": "In our tests on 28 metals, its plasma frequencies missed the measured ones by 13% in the median and were mostly too high, most of all in the magnets Fe and FeSn, at 1.7 and 2.6 times the measured."}, "notes": ["BoltzTraP2 interpolated the bands from 1208 irreducible k-points. The sums over the Fermi surface are at 300 K, without spin–orbit coupling. The plasma frequency is Drude's, unscreened. All electrons are taken to have one mean free path λ, which isn't calculated. Correlations that make electrons heavier are left out.", "These are the figures of the magnetic order that is given, and can change much with that order.", "The remaining notes are on the crystal's structure and ground state.", "r²SCAN can give a metal moments that are too large, or that the real one lacks, and can choose the wrong order."], "caution": "The crystal's structure or ground state is in some doubt; see the notes after the results.", "values": {"plasma_frequency_eV": 2.5, "rms_fermi_velocity_1e5_m_per_s": 2.82, "resistivity_times_mean_free_path_1e-16_ohm_m2": 24.3, "lowest_plasma_frequency_eV": 1.79, "highest_plasma_frequency_eV": 3.25, "resistivity_times_mean_free_path_along_best_axis_1e-16_ohm_m2": 15.5, "resistivity_times_mean_free_path_along_worst_axis_1e-16_ohm_m2": 42.7}, "structure": {"cell": {"a": 8.799, "b": 9.166, "c": 4.467}, "sites": [["Mg", "2a", 0, 0, 0], ["Mg", "4e", 0.25, 0.25, 0], ["Mg", "4j", 0, 0.2463, 0.5], ["Zr", "2b", 0.5, 0, 0], ["Zr", "4h", 0.2639, 0, 0.5]], "relaxed_in": "r²SCAN", "starting_structure": "a calculated one from the Alexandria database"}, "ground_state": {"method": "r²SCAN", "program": "dft", "energy_above_hull_meV_per_atom": 81, "magnetic_order": "antiferromagnetic"}, "notes_on_the_results": {"notes": ["The plasma frequency is 3.25 eV along c, 2.24 along a and 1.79 along b, with a root mean square of 2.50. On their own k-mesh, these sums have 0.68 states per eV and atom at the Fermi level.", "The resistivity times λ is 15.5 × 10⁻¹⁶ Ω m² along c, 28.4 along a and 42.7 along b, with a harmonic mean of 24.3.", "The remaining notes are on the crystal's structure and ground state.", "Another structure of this formula, one from Alexandria in space group P4/mmm, lies 62 meV per atom below the crystal."]}, "run_times": {"this_property": ["r²SCAN single point with band energies, 8 runs (16 atoms, 256 k-points, spin-polarised): from 62 s (bands at 67 k-points) to 2.5 min (bands at 604 k-points) on 16 vCPUs, summing to 15 min.", "BoltzTraP2, band interpolation and Boltzmann transport, 4 runs (16 atoms, 20 bands): from 3 s (67 irreducible k-points) to 8 s (1,208 irreducible k-points) on 4 vCPUs (AMD EPYC), summing to 19 s.", "Together these used 3.9 vCPU-hours."]}}